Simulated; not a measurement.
{"formula": "NaCa2BiCl8", "space_group": "P2/m", "property": "spin–orbit splittings at the band edges", "method": {"name": "r²SCAN with spin–orbit coupling", "program": "dft", "known_error": "In our tests on 11 semiconductors with no atom heavier than tellurium, r²SCAN's split-off energies were typically 5% under the measured ones (in Carrier and Wei, arXiv:cond-mat/0403409), while its gaps are usually too narrow, and its spin splittings have had only one test against measurement (Sakano et al., arXiv:1205.3005)."}, "notes": ["The bands, and so the gap, were made self-consistent with spin–orbit coupling, with no atom moved.", "The crystal has an inversion, which with time reversal keeps every level twofold, so no band's spins are split.", "Coordinates of k are in the reciprocal axes of the conventional cell.", "The remaining notes are on the crystal's structure and ground state.", "Without spin–orbit coupling, the gap in r²SCAN+rVV10 of a compound of Pb, Bi or Po can be far wider than the real one, as it is in PbTe and Bi₂Te₃.", "With spin–orbit coupling a gap in r²SCAN+rVV10 is usually too narrow, so it needn't be nearer the real one than the gap without."], "values": {"r²SCAN_gap_without_the_coupling_eV": 4.09, "r²SCAN_gap_with_the_coupling_eV": 3.1, "valence_top_at": "zone-boundary point k = (0.5, 0.5, 0)", "conduction_bottom_at": "near k = (0.47, 0, 0.01)", "valence_spin_splitting_meV": 0, "valence_spin_splitting_coefficient_α_eV_Å": 0, "conduction_spin_splitting_meV": 0, "conduction_spin_splitting_coefficient_α_eV_Å": 0}, "structure": {"cell": {"a": 6.156, "b": 8.268, "c": 6.482, "beta": 90.34}, "sites": [["Na", "1a", 0, 0, 0], ["Ca", "2l", 0.5, 0.2394, 0.5], ["Bi", "1b", 0, 0.5, 0], ["Cl", "2m", 0.2623, 0, 0.3394], ["Cl", "2n", 0.2581, 0.5, 0.3477], ["Cl", "4o", 0.2429, 0.2577, 0.843]], "relaxed_in": "r²SCAN+rVV10", "starting_structure": "a calculated one from the Alexandria database"}, "ground_state": {"method": "r²SCAN+rVV10", "program": "dft", "energy_above_hull_meV_per_atom": 19, "magnetic_order": "none"}, "notes_on_the_results": {"notes": ["Without the coupling, the conduction edge at the zone-boundary point k = (0.5, 0.5, 0) has three levels within 862 meV. With it, the second pair of levels there lies 1.79 eV higher than the first, and the third 2.23 eV higher. The closest fit to one threefold level has a split-off energy of 1.89 eV. That doesn't count as a value, since levels so far apart may be unrelated, and fit by chance.", "Without the coupling, the valence edge isn't a threefold level that lies clear of the other bands, so it gets no split-off energy."]}, "run_times": {"this_property": ["r²SCAN single point, 2 runs (12 atoms): 9 s (36 k-points) and 23 s (108 k-points) on 4 vCPUs (Intel Xeon).", "r²SCAN single point with band energies (12 atoms, 36 k-points, bands at 73 k-points): 10 s on 16 vCPUs (Intel Xeon).", "r²SCAN single point with band energies (12 atoms, 36 k-points, bands at 20 k-points): 15 s on 4 vCPUs (Intel Xeon).", "r²SCAN+SOC single point with band energies (12 atoms, 36 k-points, with a search for the band edges over many further k-points): 18 s on 16 vCPUs (Intel Xeon).", "Together these used 11 vCPU-minutes."]}}